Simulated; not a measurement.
{"formula": "V2FeCoP2", "space_group": "Pmc2_1", "property": "magnetic ground state among collinear orders", "method": {"name": "r²SCAN", "program": "dft", "known_error": "On metals of V to Ni other than oxides and halides in our tests, it told rightly whether a magnet has a net moment or is an antiferromagnet in 82 of 96, made strong magnets' net moments 14% too large on average, and gave moments to 13 of 22 that have no magnetic order. Its competing phases and elements may have used any of our builds. Put on one zero, their energies agreed within 0.13 meV per atom in nine of ten, but about one magnetic run in fifty ended in another state."}, "notes": ["The moments are spins alone, and a site's is that within a sphere whose radius is about 0.4 of its atom's shortest bond.", "A label such as V1 counts that element's sites, in the structure's order.", "r²SCAN puts the magnetic metals Cr, Fe and Co too low in energy beside many of their compounds, so one that has been made can seem unstable, most of all where that element is among its competing phases.", "Plain r²SCAN's moments in the antiferromagnetic metals that we tested were about right where the measured ones are large, but 1 to 2 μB too high where those are about 2 μB or less. Plain r²SCAN also gives moments, small or large, to many metals that have no magnetic order."], "caution": "Some of these results are doubtful; see the notes after them.", "structure": {"cell": {"a": 3.492, "b": 6.631, "c": 5.846}, "sites": [["V", "2a", 0, 0.078, 0], ["V", "2b", 0.5, 0.4258, 0.0522], ["Fe", "2a", 0, 0.31, 0.3884], ["Co", "2b", 0.5, 0.1869, 0.6715], ["P", "2a", 0, 0.374, 0.7594], ["P", "2b", 0.5, 0.1276, 0.2961]], "relaxed_in": "r²SCAN", "starting_structure": "a guess, made by putting other elements into another crystal's structure, and relaxing or resizing it with learned potentials"}, "values": {"magnetic_order": "antiferromagnetic", "kind_of_order_is_decided_in_this_method": true, "net_moment_μB_per_formula_unit": 0.0, "site_moments_μB": {"V1": [1.02, -1.02], "Fe": [0.64, -0.64]}, "list_of_orders": [{"order": "the ground state's order (spins opposed in all of the Fe–V1 pairs at 2.64 Å, none at 2.74 Å and none of the Fe–Fe pairs at 3.85 Å)", "energy_meV_per_magnetic_atom": -7.9}, {"order": "spins opposed in none of the Fe–V1 pairs at 2.64 Å, all of the Fe–V2 pairs at 2.66 Å, all of the Fe–V1 pairs at 2.74 Å, all of the V1–V2 pairs at 2.91 Å and all of the Fe–Fe pairs at 3.85 Å (0.2 to 1.1 μB on V and 0.2 μB on Fe)", "energy_meV_per_magnetic_atom": -4.3}, {"order": "spins opposed in none of the Fe–V1 pairs at 2.64 Å, all at 2.74 Å and none of the Fe–Fe pairs at 3.85 Å (0.2 μB on Fe)", "energy_meV_per_magnetic_atom": -1.0}, {"order": "parallel spins (0.1 μB on Fe)", "energy_meV_per_magnetic_atom": 0}]}, "ground_state": {"method": "r²SCAN", "program": "dft", "energy_above_hull_meV_per_atom": 2}, "notes_on_the_results": {"notes": ["By their coarse meshes of k-points, the list's energies can be several meV off.", "Spins are opposed in all of the Fe–V1 pairs at 2.65 Å and in none at 2.74 Å.", "This is the lowest state found from 22 collinear starts. The list's distances and energies, per magnetic atom, are from rougher runs with fewer k-points, on the structure relaxed from parallel spins. With the two compared states relaxed and with the full k-points, this state lies 8.7 meV per magnetic atom below parallel spins. The list leaves out further states, from +0.7 up. The atoms that count as magnetic here are half of the V and all of the Fe."]}}